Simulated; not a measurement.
{"film": "amorphous In–Ga oxide (In:Ga = 1:5)", "defect": "an added O₂ molecule", "series": "O₂ molecules in amorphous In–Ga oxide (In:Ga = 1:5), from site to site", "method": "Plane-wave PAW DFT in our DFT code, at the one k-point (¼, ¼, ¼) and at the film's own fixed lattice. r²SCAN found the structures, with the middle of a smooth cutoff at 330 eV in the searches and then at 540 eV. HSE06, DD-PBE0 and HISS are single points at those structures, at 510 eV. DD-PBE0 has 1/ε∞ = 0.298 of exact exchange, by the film's calculated ε∞, and HISS is a double range-separated hybrid. An even number of electrons was relaxed without spin, and then tested for a lower magnetic state in r²SCAN, but not in the hybrids. \"HSE06, relaxed\" is no single point, but has each structure converged again in HSE06. At each charge DFT relaxed starting structures about the site. Where a first round of those gave a form of the wanted sort, with an even number of electrons, a learned potential proposed more. The lowest form of that sort was taken, which needn't be the lowest in the cell. Where hops were searched, it then settled, step by step, into any lower minimum that it reaches with its charge kept, either over less than 0.2 eV or, if that minimum is no hop away, by a way no higher than its lowest hop. The film wasn't annealed about it. The two added O stay bonded: as a molecule at 0, a superoxide at −1 and a peroxide at −2. Unlike other even forms, the molecule was relaxed with spin, as a triplet, and has to keep at least 1.4 of its spin of 2 on its own atoms. Two separate added O may lie lower, and so may the charge −4, as two oxide ions. The first starts lay within about 3.5 Å of the chosen O, and were followed wherever they relaxed to. No dispersion correction was added, which would lower a molecule's energy in the film. Its turning and rattling are treated as harmonic vibrations, which is crude in a wide void. A formation energy has the Fermi level at the same method's conduction edge, counts O from ½O₂ at rest, and has Kumagai and Oba's correction for a charge's images. A level (q/q′) is the Fermi level at which those charges' lowest forms tie. Unless they say otherwise, levels are counted from the same method's conduction edge in the perfect cell, with its atoms at rest, so a positive one is in the band. The valence edge is that cell's highest filled level, and a level under it means that the holes would rather be in the band. Two charges' forms may lie at different places, and what is calculated from both then includes the energy of that move. The edges are from a 2×2×2 mesh through Γ. Electrons that spread over more than a quarter of the atoms are the band's, and give no value. Atoms' charges and spins, lengths and harmonic wavenumbers are r²SCAN's, the last with all but the defect's own atoms held. A free energy adds the ideal gases, those atoms' modes and an O₂'s spin states, less the chosen O's three modes for each O of the film that those atoms include or replace, and no other change in the film's vibrations or edges. To see whether the glass itself had relaxed, each of r²SCAN's forms was undone and relaxed, which can miss a gain. A form one hop away wasn't, and may include one. It's the end of a hop that was recorded, and others may end lower. In, Ga and Zn count as bonded to O, F or N within 2.65, 2.35 and 2.5 Å, and to Cl within 0.35 more. Two anions are bonded within 2.1 Å, or 2.3 with Cl. A metal's count of O leaves out an added O₂. Its bond to O is broken or made if it passes that length by 0.15 Å on both sides. Coordinates are in Å from the middle of the defect's anions, or from the O that has most of a lone hole, as are a form's distances to the chosen site and to other forms. The film's change leaves out any atom that is added or taken out, with its bonds.", "film's_making": "The film is modelled by 8 cubic, periodic and stoichiometric cells of 180 atoms, with no surface and no hydrogen of their own. A learned potential cooled each from a melt, at 10 K/ps from 1,900 to 700 K, at no pressure. r²SCAN relaxed the cells to zero pressure, though a cube keeps a shear stress of about 1 GPa, and aged them: it put a vacancy (neutral, and +2) or a proton at each O, or a hydride beside each metal atom, relaxed, undid that and relaxed again, and kept any form that was over 0.04 eV lower with no O–O or metal–metal bond. A wider search can still find lower ones. A sputtered or ALD film isn't made so, and its structure may differ.", "known_errors": "At 30 sites of ten such defects in three compositions, r²SCAN's search was repeated with up to twice the starts and other random shakes. Of their 55 forms, 51 kept their energy within 0.05 eV. The other four differed by 0.3 to 0.5 eV (20 to 35% of r²SCAN's mean gap), two each way, so a search can miss a lower form. In cells four times as large, relaxed again in r²SCAN at the lower cutoff and with no new search, 55 formation energies moved by 0.13 eV, and 39 levels by 0.12 (root mean squares; both about 9% of that gap). Those of charged added O, of two holes and of two trapped electrons moved by up to 0.5. At the same structures, 16 r²SCAN levels differed in VASP by 0.04 eV, and 47 formation energies by 0.08 (root mean squares; 3 and 6% of that gap). From each method's conduction edge, 27 two-electron levels of added O, and of N, F or Cl in an O's place, lay on average 0.60 eV higher in r²SCAN than in the RPA with G₀W₀'s edge, and 0.42 higher in HSE06 (20 and 14% of G₀W₀'s gap). DD-PBE0's and HISS's differed from the RPA's by 2 and 4% of it (root mean squares).", "lab_check": "No energy or level of this defect in an amorphous film was compared with a measurement, so those and their trends with composition are unchecked. We found no sound measured energy of a peroxide of In, Ga or Zn. In crystals, the enthalpies of making Li₂O₂, SrO₂ and BaO₂ from their metals' oxides and O₂ were compared with measured ones, at 298 K and with r²SCAN's harmonic modes. HSE06's were too high by 0.29 eV for each added O (a root mean square; 49% of their size), which misses our bar of 0.2 eV, DD-PBE0's by 49%, HISS's by 41% and r²SCAN's by 27%. HSE06's changes between metals were off by 17% of the measured changes, within our bar of 50%. HSE06's gap of amorphous InGaZnO₄ is 21% under measured ones, and DD-PBE0's and HISS's are 8 to 9% over.", "cell": {"atoms": "In12 Ga60 O108", "side_Å": 13.06, "film's_density_g/cm³": 5.5}, "site": "cell 3, site 105, an O that was chosen beside its cell's widest void", "cell's_gap_eV": {"r²SCAN": 2.07, "HSE06": 3.22, "DD-PBE0": 4.42, "HISS": 4.27, "HSE06, relaxed": 3.26}, "calculated_static_permittivity_in_the_correction": 11.8, "charges": [{"charge": "0", "starting_structures": "28", "it_is": "a triplet O₂ molecule", "bonds": ["O–O at 1.207 Å"], "its_anions": [{"atom": "O", "its_metals_(and_how_many_O_each_has)": "none", "Bader_charge_e": -0.03, "spin": 0.93}, {"atom": "O", "its_metals_(and_how_many_O_each_has)": "none", "Bader_charge_e": -0.06, "spin": 0.92}], "from_the_chosen_site_Å": 2.23, "film's_change": {"furthest_move": "O by 0.34 Å"}, "its_own_atoms'_wavenumbers_cm⁻¹": [1578, 231, 210, 195, 128, 102], "formation_energy_eV": {"r²SCAN": 0.74, "HSE06": 1.16, "DD-PBE0": 1.13, "HISS": 1.1, "HSE06, relaxed": 1.15}, "to_add_for_a_free_energy_eV": {"against": "0.2 bar of O₂", "100 °C": 0.65, "250 °C": 0.89}}, {"charge": "−1", "starting_structures": "14", "it_is": "a superoxide ion", "bonds": ["O–O at 1.305 Å"], "its_anions": [{"atom": "O", "its_metals_(and_how_many_O_each_has)": "In at 2.33 Å (4 O)", "Bader_charge_e": -0.26, "spin": 0.57}, {"atom": "O", "its_metals_(and_how_many_O_each_has)": "Ga at 2.03 Å (4 O), Ga at 2.06 Å (4 O)", "Bader_charge_e": -0.51, "spin": 0.37}], "from_the_chosen_site_Å": 2.34, "film's_change": {"furthest_move": "O by 0.70 Å", "move_over_0.5_Å": "1 O"}, "atoms_within_3.5_Å_xyz": "O -0.49 -0.05 0.42; O 0.49 0.05 -0.42; Ga 1.20 -1.39 -1.67; Ga 1.84 1.56 -0.82; In -0.57 1.85 1.78; O 0.57 2.58 0.20; O 0.73 -2.53 -0.31; O -1.69 1.35 -1.87; O 2.51 -0.02 -1.63; O -0.33 -1.28 -2.75; O -0.44 0.09 3.02; Ga -0.61 2.89 -1.34; O -2.56 1.57 1.24; O 2.41 -1.29 1.91; O 1.03 2.32 -2.29", "its_own_atoms'_wavenumbers_cm⁻¹": [1245, 572, 331, 286, 165, 134], "highest_filled_Kohn–Sham_level,_where_it's_over_the_valence_edge_and_lies_at_the_defect,_from_the_conduction_edge_eV": {"r²SCAN": -1.5, "HSE06": -2.72, "DD-PBE0": -3.94, "HISS": -3.8, "HSE06, relaxed": -2.59}, "formation_energy_eV": {"r²SCAN": 0.14, "HSE06": 0.29, "DD-PBE0": -0.25, "HISS": -0.27, "HSE06, relaxed": 0.25}, "of_which_the_images'_correction_in_r²SCAN_eV": 0.12, "to_add_for_a_free_energy_eV": {"against": "0.2 bar of O₂", "100 °C": 0.72}}, {"charge": "−2", "starting_structures": "40", "it_is": "a peroxide ion", "bonds": ["O–O at 1.444 Å"], "its_anions": [{"atom": "O", "its_metals_(and_how_many_O_each_has)": "Ga at 2.13 Å (5 O), In at 2.16 Å (4 O)", "Bader_charge_e": -0.66}, {"atom": "O", "its_metals_(and_how_many_O_each_has)": "Ga at 1.90 Å (4 O), Ga at 1.97 Å (4 O)", "Bader_charge_e": -0.75}], "from_the_chosen_site_Å": 2.27, "film's_change": {"furthest_move": "O by 0.69 Å", "move_over_0.5_Å": "3 O"}, "its_own_atoms'_wavenumbers_cm⁻¹": [948, 630, 462, 413, 325, 186], "highest_filled_Kohn–Sham_level,_where_it's_over_the_valence_edge_and_lies_at_the_defect,_from_the_conduction_edge_eV": {"r²SCAN": -1.0, "HSE06": -2.17, "DD-PBE0": -3.38, "HISS": -3.23, "HSE06, relaxed": -2.07}, "formation_energy_eV": {"r²SCAN": -0.26, "HSE06": -0.29, "DD-PBE0": -1.31, "HISS": -1.24, "HSE06, relaxed": -0.36}, "of_which_the_images'_correction_in_r²SCAN_eV": 0.53, "to_add_for_a_free_energy_eV": {"against": "0.2 bar of O₂", "100 °C": 0.79}}], "between_the_charges'_forms_in_r²SCAN_Å": {"0 and −1": 1.4, "0 and −2": 1.9, "−1 and −2": 0.9}, "levels_from_the_conduction_edge_eV": {"(0/−2)": {"r²SCAN": -0.5, "HSE06": -0.73, "DD-PBE0": -1.22, "HISS": -1.17, "HSE06, relaxed": -0.75}, "(0/−1)": {"r²SCAN": -0.61, "HSE06": -0.87, "DD-PBE0": -1.38, "HISS": -1.37, "HSE06, relaxed": -0.9}, "(−1/−2)": {"r²SCAN": -0.4, "HSE06": -0.58, "DD-PBE0": -1.06, "HISS": -0.97, "HSE06, relaxed": -0.61}}, "correlation_energy_U,_the_second_electron's_level_less_the_first's_eV": {"r²SCAN": 0.21, "HSE06": 0.29, "DD-PBE0": 0.32, "HISS": 0.4, "HSE06, relaxed": 0.28}, "stablest_of_these_charges_at_the_conduction_edge,_before_any_hop": {"r²SCAN": "−2", "HSE06": "−2", "DD-PBE0": "−2", "HISS": "−2", "HSE06, relaxed": "−2"}, "those_methods_agree_on_it": true, "note_on_the_runs": "A run of rough relaxations has up to four, with the time of all and the steps of the longest.", "run_times": ["rough r²SCAN relaxations of a search, in our DFT code, 7 runs (182 atoms): 709 to 3,513 s each on 8 vCPUs (AMD EPYC, Intel Xeon).", "rough r²SCAN relaxations of a search, in our DFT code, 28 runs (180 to 182 atoms): 92 to 2,443 s each on 4 vCPUs (AMD EPYC, Intel Xeon).", "relaxations with a learned potential, and not DFT, 2 runs (182 atoms): 5 to 7 s each on one shared H100.", "r²SCAN relaxation and single point, in our DFT code (182 atoms): 1,711 s on 16 vCPUs (Intel Xeon).", "single points in HSE06, DD-PBE0, HISS, with the search for lower states, in our DFT code, 4 runs (180 to 182 atoms): 40 to 177 s each on one H100.", "HSE06 relaxation and single point, in our DFT code, 4 runs (180 to 182 atoms): 21 to 73 s each on one H100.", "r²SCAN force constants by finite differences, in our DFT code, 4 runs (180 to 182 atoms): 606 to 1,721 s each on 8 vCPUs (AMD EPYC, Intel Xeon).", "r²SCAN relaxation and single point, in our DFT code, 3 runs (180 to 182 atoms): 192 to 391 s each on 8 vCPUs (AMD EPYC, Intel Xeon).", "the molecule O₂ in each method, in our DFT code (2 atoms): 52 s on one H200.", "single points in r²SCAN, HSE06, DD-PBE0, HISS, with the search for lower states, in our DFT code (180 atoms): 137 s on one H100.", "single points in HSE06, with the search for lower states, in our DFT code (180 atoms): 44 s on one H100."]}